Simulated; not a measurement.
{"formula": "HgP2", "space_group": "R3m", "property": "infrared spectrum", "method": {"name": "r²SCAN+rVV10, from the harmonic vibrations at Γ and the Born charges, with the response to a field in r²SCAN", "program": "dft", "known_error": "In our tests of r²SCAN on 200 measured infrared and Raman lines of 41 crystals, half of the frequencies were within 1.6% and nine in ten within 7%, soft ones worst, but no intensity was compared with a measurement."}, "notes": ["By symmetry, the optical modes are 2A1 + 2E, seen in both Raman and infrared spectra.", "Only a few kinds of bond are examined in naming a mode's motion, so it may also stretch others.", "The lines are at their harmonic, transverse frequencies. Stability away from Γ wasn't calculated. Intensities are areas, averaged over directions and for a mole of the formula as it's written. A relative one has the largest as 100. Brackets give the direction of the field that is absorbed. Only the main shares of the kinetic energy are given.", "The values leave out spin–orbit coupling.", "The remaining notes are on the crystal's structure and ground state.", "Without spin–orbit coupling, a narrow gap in r²SCAN+rVV10 of a compound of Sb, Te, Hg or Tl can be too wide as well as too narrow."], "caution": "Some of these results are doubtful; see the notes after them.", "values": {"infrared_active_lines": 4, "strongest_line_cm-1": 25, "its_intensity_km_per_mol": 2.24, "total_intensity_km_per_mol": 5.3, "highest_polar_longitudinal_frequency_cm-1": 539, "lines": [{"frequency_cm-1": 25, "symmetry": "E (⊥ c)", "relative_intensity": 100, "raman_active": true, "kinetic_energy": "P 76%, Hg 24%"}, {"frequency_cm-1": 64, "symmetry": "A1 (∥ c)", "relative_intensity": 16, "raman_active": true, "kinetic_energy": "P 76%, Hg 24%"}, {"frequency_cm-1": 435, "symmetry": "E (⊥ c)", "relative_intensity": 95, "raman_active": true, "kinetic_energy": "P 100%", "motion": "stretches P–P"}, {"frequency_cm-1": 539, "symmetry": "A1 (∥ c)", "relative_intensity": 26, "raman_active": true, "kinetic_energy": "P 100%", "motion": "stretches P–P"}]}, "structure": {"cell": {"a": 3.263, "c": 22.164}, "sites": [["Hg", "3a", 0, 0, 0], ["P", "3a", 0, 0, 0.1975], ["P", "3a", 0, 0, 0.4753]], "relaxed_in": "r²SCAN+rVV10", "starting_structure": "a calculated one from the Alexandria database"}, "ground_state": {"method": "r²SCAN+rVV10", "program": "dft", "energy_above_hull_meV_per_atom": 41, "magnetic_order": "none"}, "notes_on_the_results": {"notes": ["The second strongest line, at 435 cm⁻¹, is 95% as strong as the strongest, so a small error could make them change places.", "The Born charges, as means over directions and each element's atoms, are 0.11 for Hg and −0.06 for P.", "The remaining notes are on the crystal's structure and ground state.", "Another structure of this formula, one built by analogy with a form of CdP₂, in space group Pna2_1, lies 37 meV per atom below the crystal."]}, "run_times": {"this_property": ["r²SCAN+rVV10 finite-difference Γ-point phonons with their ground state (3 atoms, 432 k-points): 14 s on 16 vCPUs (AMD EPYC).", "r²SCAN DFPT permittivity and Born charges with their ground state (3 atoms, 432 k-points, 4,000-point k-mesh for the density and further k-points of its own for the field's response): 1.9 min on 4 vCPUs (AMD EPYC).", "Together these used 12 vCPU-minutes."]}}